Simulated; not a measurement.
{"film": "amorphous In–Ga–Zn oxide (In:Ga:Zn = 2:1:2)", "defect": "one added H", "method": "Plane-wave PAW DFT in VASP 6.6.1, with the potentials In_d, Ga_d_GW, Zn, O and H, at 450 eV, in a periodic amorphous cell of about 72 metal atoms, made self-consistent at the one k-point (¼, ¼, ¼). Each run begins with a rough one in PBEsol, which in a charged cell gives a BRMIX warning, as it starts from neutral atoms. Every run is a single point at a structure that r²SCAN relaxed in our DFT code, in a cell that a learned potential had quenched. A defect's structure is a minimum from a search about one site. It needn't be the lowest there, nor its charge the stable one. The cell has one defect for about 100 O, and a uniform background cancels any charge. Its O are matched to the perfect film's by the least movement, which also names any vacant site, and a distance from the defect is from the nearest of that site and its H. r²SCAN and LAK are meta-GGAs, and HSE06 is a screened hybrid. A quadrupole coupling, as NMR sees it, is C_Q = eQV_zz/h, where V_zz is the largest principal value in size of the electric field gradient at the nucleus, with the atoms at rest and no spin. η is that tensor's asymmetry, from 0 to 1, and near 1 the sign of C_Q means little. Q is 2.85783 for ²H, −25.58 for ¹⁷O, 772 for ¹¹⁵In, 107 for ⁷¹Ga and 122 for ⁶⁷Zn, in mb (Pyykkö, Mol. Phys. 116, 1328, 2018), the last good to 8%. The cores are frozen, so their polarisation is left out. The atoms described are any H, any hydroxyl's O, the nearest metal to any H on metal and, where electrons are trapped, the nearby metal or pair of metals whose spheres gain most s electrons in r²SCAN. Beside an H, those must also match the metals that hold the electrons in our DFT code. If that leaves no O or no metal, the most changed one is added, which is that within 4 Å whose 1s level the defect moves most, up or down. In, Ga and Zn count as bonded to O within 2.65, 2.35 and 2.5 Å, and to H within 2.45, 2.2 and 2.25, and H to O within 1.3.", "film's_making": "The film is modelled by 7 cubic, periodic and stoichiometric cells of 161 atoms, with no surface and no hydrogen of their own. A learned potential cooled each from a melt, at 10 K/ps from 1,900 to 700 K, at no pressure. 1 more of this film's cells was dropped for beginning to crystallise. r²SCAN relaxed the cells to zero pressure, though a cube keeps a shear stress of about 1 GPa, and aged them: it put a vacancy (neutral, and +2) or a proton at each O, or a hydride beside each metal atom, relaxed, undid that and relaxed again, and kept any form that was over 0.04 eV lower with no O–O or metal–metal bond. A wider search can still find lower ones. A sputtered or ALD film isn't made so, and its structure may differ.", "known_errors": "Against PySCF's r²SCAN with all electrons in 11 small molecules, the gradients at In, Ga and Zn were on average 10 to 12% too small with the usual potentials, and 2 to 4% with semicore ones, which free the next s and p shells. With either they were about 4% too small at O, and 3% too large at H. In four cells of amorphous InGaZnO₄, semicore potentials raised In's by 10%, Ga's by 9% and Zn's by 4%. No value here is corrected for that. In five defects' cells with the usual potentials, a cutoff of 600 eV or four k-points moved an element's in r²SCAN by under 1% on average. No larger cell was tried, and no second code has repeated a film.", "lab_check": "Against seven measured couplings of Zn, Ga and O in crystalline oxides and hydroxides, r²SCAN's median miss was 20%, which misses our bar of 15%, LAK's 20% and HSE06's 18%. r²SCAN's were 20 to 26% too small at three Ga, 43% at the one Zn, and up to 17% too large at three O. With semicore potentials, which we tried afterwards, its median miss was 18%. We found none at In or H, or in a film.", "series": "Quadrupole couplings: added H atoms in amorphous In–Ga–Zn oxide (In:Ga:Zn = 2:1:2)", "cell": {"name": "cell 3, site 75", "atoms_with_no_defect": "In28 Ga14 Zn28 O91", "side_Å": 12.62, "film's_density_g/cm³": 6.03}, "charge": "−1", "hydrogen_is": "a hydroxyl", "atoms_within_4_Å_of_the_defect_or_described_below,_by_their_numbers_in_this_cell,_xyz_in_Å": "H 161: 0.00 0.00 0.00; O 154: 0.60 -0.31 -0.70; O 151: -1.75 -1.57 0.21; Zn 52: 2.32 0.61 -0.54; In 15: -2.44 0.68 -0.40; Ga 34: -0.53 -1.94 1.64; Zn 62: 0.23 1.30 -2.27; Zn 53: -0.77 2.56 0.48; O 80: -1.43 0.21 -2.34; O 75: -0.89 -0.43 2.61; In 14: -1.06 -1.86 -1.82; O 109: 2.13 0.58 2.11; O 127: 1.24 -2.44 1.40; Ga 31: 0.51 0.68 2.98; O 152: 0.56 3.03 -1.15; O 119: 3.25 -1.09 -0.10; O 145: 2.16 0.92 -2.56; O 103: -0.27 2.35 2.55; O 160: 0.35 -3.34 -1.52; In 12: 2.26 -2.93 -0.83; O 73: 3.16 2.20 0.13", "about_this_form": ["In r²SCAN this form's highest filled level lies over the conduction edge or within 0.3 eV of it, so in a larger cell the band may take its electrons.", "Its H is bonded as at charge +1, and metals nearby trap the two further electrons. Except in Ga-rich films with no In, such forms nearly always lie over their site's form at +1 in HSE06, even with the Fermi level at the conduction edge."], "nuclei": [{"nucleus": "²H of atom 161", "is": "a hydroxyl's H", "neighbours_(and_how_many_O_each_metal_has)": "nearest O at 0.968 and 2.36 Å; its O has Zn at 1.96 Å (4 O), Zn at 2.28 Å (5 O), In at 2.53 Å (6 O)", "C_Q_MHz": {"r²SCAN": 0.294, "LAK": 0.293, "HSE06": 0.295}, "η": {"r²SCAN": 0.03, "LAK": 0.03, "HSE06": 0.03}}, {"nucleus": "¹⁷O of atom 154", "is": "a hydroxyl's O", "neighbours_(and_how_many_O_each_metal_has)": "Zn at 1.96 Å (4 O), Zn at 2.28 Å (5 O), In at 2.53 Å (6 O); H at 0.968 Å", "from_the_defect_Å": 0.97, "in_the_perfect_film": "Zn at 1.95 Å (5 O), Zn at 2.10 Å (5 O), Zn at 2.11 Å (5 O), In at 2.22 Å (6 O)", "moved_from_there_Å": 1.74, "in_the_perfect_film_in_r²SCAN": {"C_Q_MHz": -3.59, "η": 0.62}, "C_Q_MHz": {"r²SCAN": -6.74, "LAK": -7.05, "HSE06": -6.66}, "η": {"r²SCAN": 0.68, "LAK": 0.62, "HSE06": 0.71}}, {"nucleus": "¹¹⁵In of atom 15", "is": "a metal with a share of the trapped electrons", "neighbours": "O at 2.16, 2.24, 2.24, 2.29 and 2.43 Å; nearest metal Zn at 2.66 Å", "from_the_defect_Å": 2.57, "in_the_perfect_film": "O at 2.13, 2.16, 2.22, 2.23, 2.24 and 2.26 Å; nearest metal Zn at 3.08 Å", "moved_from_there_Å": 0.24, "s_electrons_gained_in_r²SCAN": 0.15, "in_the_perfect_film_in_r²SCAN": {"C_Q_MHz": -188, "η": 0.24}, "C_Q_MHz": {"r²SCAN": -251, "LAK": -265, "HSE06": -276}, "η": {"r²SCAN": 0.94, "LAK": 0.87, "HSE06": 0.89}}, {"nucleus": "⁶⁷Zn of atom 53", "is": "a metal with a share of the trapped electrons", "neighbours": "O at 2.01, 2.14 and 2.16 Å; nearest metal In at 2.66 Å", "from_the_defect_Å": 2.72, "in_the_perfect_film": "O at 1.95, 2.01, 2.02, 2.09 and 2.36 Å; nearest metal Ga at 2.77 Å", "moved_from_there_Å": 0.69, "s_electrons_gained_in_r²SCAN": 0.09, "in_the_perfect_film_in_r²SCAN": {"C_Q_MHz": 20.6, "η": 0.99}, "C_Q_MHz": {"r²SCAN": -11.4, "LAK": -12.3, "HSE06": -12.2}, "η": {"r²SCAN": 0.56, "LAK": 0.54, "HSE06": 0.52}}], "other_atoms_within_4_Å": {"columns": "the atom (and its neighbours), its distance from the defect in Å, C_Q in MHz in the perfect film in r²SCAN, the same here in r²SCAN, LAK and HSE06, and η here in r²SCAN", "rows": ["O 151 (In2GaZn) 2.36 -1.86 2.72 2.62 2.89 0.59", "Zn 52 (4 O, was 5 O) 2.46 6.7 21.8 22.3 22.2 0.91", "Ga 34 (4 O) 2.59 15.5 -14.4 -14.6 -15.1 0.99", "Zn 62 (5 O) 2.63 -11.7 18.0 18.3 -18.3 0.95", "O 80 (In2Zn2) 2.75 2.60 2.32 2.14 2.32 0.57", "O 75 (InGa2) 2.79 5.59 5.42 5.07 5.67 0.14", "In 14 (6 O, was 5 O) 2.81 125 186 185 195 0.77", "O 109 (In2Ga, was In2GaZn) 3.05 2.98 4.46 4.24 4.64 0.60", "O 127 (In3Ga) 3.07 -4.50 -4.65 -4.43 -4.81 0.14", "Ga 31 (4 O) 3.10 -9.0 -13.6 -13.6 -14.2 0.90", "O 152 (Ga2Zn2) 3.29 4.70 3.97 3.85 4.04 0.67", "O 119 (In2Zn2) 3.43 1.95 3.37 3.24 3.47 0.60", "O 145 (InZn3) 3.47 -4.07 -2.67 -2.41 -2.92 0.79", "O 103 (Ga2Zn2) 3.48 2.60 1.68 1.57 1.75 0.76", "O 160 (In3) 3.69 6.68 6.25 5.79 6.55 0.06", "In 12 (6 O) 3.79 -259 -268 -267 -282 0.23", "O 73 (InGaZn) 3.86 4.29 3.08 2.82 3.25 0.14"]}, "run_times": ["r²SCAN ground state, with core levels and field gradients, in VASP, 2 runs (161 to 162 atoms): 526 to 564 s each on 16 vCPUs (AMD EPYC, Intel Xeon).", "LAK ground state, with core levels and field gradients, in VASP (162 atoms): 1,150 s on 16 vCPUs (AMD EPYC).", "HSE06 ground state, with core levels and field gradients, in VASP (162 atoms): 2,753 s on 16 vCPUs (Intel Xeon)."]}